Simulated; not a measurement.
{"material": "amorphous SiO₂/largely crystalline HfO₂ with an oxide layer of 50% Tl and 50% Y", "family": "dipole layers between amorphous silica and largely crystalline hafnia", "design": {"dopant": "Y", "codopant": "Tl", "share": 50}, "added_cations_1e14_per_cm2": {"Tl": 3.63, "Y": 3.63}, "method": "Learned potentials made this structure. NEP89 quenched the two films, and PET-MAD relaxed them, and then, with every mass set to 25 u, melted the middle of the stack at 5000 K, held it at 3200 K for 4.5 ps, cooled it to 1400 K in 9 ps and then to 100 K, and relaxed it. r²SCAN at 500 eV (PAW, Γ point, dipole correction) then relaxed it for up to 12 steps, towards 0.12 eV/Å. Atoms tagged 0 stayed where the potentials put them, and those tagged 2 moved as one body. The undoped stacks' and crystalline oxides' values were calculated beforehand in the DFT code, with the same PAW files. A threshold shift is the vacuum step of a blank, which is the same stack with a layer of HfO₂, less this stack's.", "check_against_measurements": "This method missed its check: for six elements, differences between mean shifts were 0.32 V off, where 0.25 was allowed and predicting no change gives 0.44. That supports a large change's direction, and not its size. The other quantities are unchecked. No measured shift was compared for Tl. Measured with Y alone, in other stacks: −0.14 V for 0.1 nm of its oxide, and −0.22 V for 0.7 nm (Zheng et al., IEEE Transactions on Electron Devices, 2022).", "limits": "There is no silicon channel, gate metal or fixed charge, and the layer was put at the interface by hand. The potentials have no explicit long-range electrostatics. PET-MAD's energies favour large dipoles more than r²SCAN's do, so it probably exaggerates differences between layers. The slab's free faces can set its gap. The melt's height is fixed by an assumed volume for each oxide, which the added thickness mostly repeats.", "note": "This is one small glass. Its step scatters from glass to glass by 0.6 to 1.2 V, depending on the layer, so only the mean of many is a prediction. A state's shares are as the DFT code divides it among the atoms, and another division would give other shares.", "zero_of_the_shifts": "The blank only adds HfO₂ to HfO₂, which should shift nothing, yet its vacuum step lies 0.26 ± 0.05 V from that of the stack with no layer, for an unknown cause. So the zero of these shifts is unsure by about that much, and those from the blank were mostly more negative than the measured ones.", "threshold_shift_of_all_cells_V": {"mean": -0.823, "standard_error": 0.08, "cells": 124, "mean_from_the_stack_with_no_layer": -0.56}, "r2SCAN": {"vacuum_step_hafnia_less_silica_eV": -0.508, "slab_gap_eV": 3.603, "highest_filled_state_shares": {"O": 0.71, "Si": 0.0, "Hf": 0.04, "Tl": 0.25, "Y": 0.01}, "lowest_empty_state_shares": {"O": 0.35, "Si": 0.01, "Hf": 0.06, "Tl": 0.56, "Y": 0.02}, "threshold_shift_V": -0.266, "largest_force_left_eV_per_angstrom": 0.192, "dopants": {"Tl": {"effective_coordination_number": 3.39, "oxygen_bond_angstrom": 2.616, "share_of_its_oxygens_on_Si": 0.46, "share_of_its_oxygens_on_Hf": 0.46}, "Y": {"effective_coordination_number": 5.07, "oxygen_bond_angstrom": 2.234, "share_of_its_oxygens_on_Si": 0.39, "share_of_its_oxygens_on_Hf": 0.56}}, "Si_O_Si_bridges": 45, "oxygens_on_one_Si": 6, "O_O_bonds": 0}, "structure_from_the_learned_potentials": {"cell_angstrom": [10.5, 10.5, 29.0], "elements": "O O O O O O Si O O O O Si O Si O O O O O O Si Si O O O Si O O Si Si O O Si O O O Si Si O O O Si O Si O Si O O O O O Si Si Si O O Si Si O Si O Si O Si O O O Si O O O Si O O O Hf O O O Hf Hf Hf O O O Hf Hf O O O O O O O O O O O Hf O O Hf O Hf O Hf O O Hf Hf O O Hf O O Hf Hf Hf O O O O O Hf Hf Hf O O O O O O Hf O O O Hf Hf O O Hf Hf O O O O O O O O Tl Y Y Tl Tl Y O O Y Tl", "tags": "1000110101101101010001000110101111010011010010111001100011011011001000101211222212112122121222211111122121122121211221122221211112122112111222121111111111111111", "positions_angstrom": [[10.398, 5.238, 12.533], [0.661, 9.747, 8.053], [6.392, 0.08, 5.788], [7.056, 6.276, 7.678], [0.8, 3.0, 11.908], [6.5, 4.493, 9.476], [3.548, 4.322, 8.3], [1.256, 0.49, 12.62], [1.014, 5.761, 5.43], [1.764, 9.292, 10.607], [6.088, 7.018, 12.934], [2.032, 4.522, 5.729], [3.99, 7.157, 11.44], [7.054, 9.284, 9.75], [0.21, 8.219, 5.935], [8.512, 2.088, 9.352], [8.786, 9.761, 6.778], [3.565, 5.445, 9.452], [6.623, 9.384, 8.202], [3.448, 2.837, 8.947], [7.683, 5.137, 8.609], [5.262, 8.035, 11.93], [4.848, 4.446, 7.33], [6.923, 8.059, 5.853], [3.56, 4.6, 5.077], [10.326, 6.032, 9.373], [4.854, 4.624, 11.566], [0.083, 6.417, 7.841], [1.56, 10.292, 9.345], [8.781, 2.547, 7.802], [6.097, 8.28, 10.548], [2.419, 5.143, 11.869], [1.217, 9.408, 12.176], [1.867, 8.463, 13.254], [0.452, 0.403, 5.675], [3.207, 1.836, 11.619], [10.4, 6.648, 6.231], [6.131, 1.59, 6.355], [0.673, 4.775, 9.938], [8.408, 7.28, 11.986], [1.228, 3.154, 5.28], [0.958, 4.59, 11.545], [7.602, 1.926, 6.915], [0.953, 1.858, 6.241], [0.103, 7.267, 10.363], [5.069, 4.354, 5.724], [8.749, 5.745, 9.634], [6.958, 0.223, 10.541], [6.367, 2.527, 11.068], [2.431, 1.623, 6.85], [10.278, 2.245, 7.295], [1.632, 1.64, 11.522], [7.763, 1.634, 10.715], [3.51, 1.493, 8.043], [5.62, 2.829, 5.404], [5.017, 1.381, 7.509], [7.522, 6.261, 12.849], [6.258, 4.149, 11.018], [8.871, 6.285, 5.745], [3.694, 5.637, 11.053], [1.011, 1.168, 10.052], [7.275, 6.494, 6.086], [7.386, 4.805, 11.977], [9.412, 8.105, 11.068], [2.263, 4.556, 7.341], [8.531, 4.134, 7.67], [8.595, 8.823, 9.862], [10.399, 9.663, 6.607], [6.222, 5.468, 5.331], [3.064, 0.186, 8.852], [10.09, 9.167, 12.059], [7.186, 9.444, 6.667], [2.303, 1.414, 18.253], [4.008, 10.232, 23.911], [10.021, 1.891, 18.081], [9.212, 8.12, 19.744], [9.244, 2.586, 21.909], [7.504, 7.792, 23.865], [7.51, 10.235, 23.913], [5.755, 3.833, 23.493], [5.583, 2.769, 19.812], [7.507, 1.175, 22.388], [5.525, 6.858, 18.119], [5.346, 1.647, 18.134], [4.006, 2.539, 23.86], [0.608, 0.13, 18.612], [4.01, 6.419, 22.387], [9.257, 0.055, 22.099], [5.411, 1.89, 14.318], [4.005, 4.982, 23.919], [6.067, 4.325, 18.803], [2.25, 2.579, 21.908], [0.51, 4.979, 23.923], [9.252, 7.833, 21.908], [5.759, 0.056, 22.096], [0.514, 9.181, 20.003], [8.93, 4.231, 18.674], [7.497, 6.733, 20.164], [2.24, 2.828, 19.733], [3.919, 3.925, 19.993], [2.24, 6.624, 18.242], [5.76, 9.084, 23.485], [5.753, 2.583, 21.905], [4.032, 5.335, 18.421], [7.505, 4.984, 23.923], [9.467, 2.758, 19.837], [3.964, 1.371, 20.275], [0.5, 2.537, 23.864], [9.254, 3.834, 23.498], [5.751, 8.041, 19.733], [5.759, 5.304, 22.103], [3.991, 9.179, 20.032], [7.507, 6.422, 22.393], [4.004, 6.669, 20.248], [5.709, 9.628, 18.135], [2.261, 9.081, 23.486], [0.511, 6.416, 22.39], [7.389, 0.254, 18.378], [2.186, 4.166, 18.207], [2.266, 7.828, 21.901], [7.5, 2.541, 23.866], [4.014, 7.79, 23.859], [9.258, 5.307, 22.111], [2.259, 7.964, 19.75], [4.007, 1.17, 22.386], [0.502, 5.417, 18.504], [0.507, 6.679, 20.254], [7.474, 9.257, 19.911], [0.548, 1.36, 20.284], [0.516, 7.787, 23.857], [7.523, 4.199, 16.319], [2.259, 5.301, 22.1], [9.258, 9.086, 23.491], [0.552, 3.975, 20.073], [9.436, 6.905, 18.159], [0.508, 10.228, 23.916], [9.162, 3.146, 16.654], [3.928, 0.105, 18.638], [4.386, 4.469, 16.667], [2.255, 0.053, 22.097], [0.506, 1.169, 22.39], [2.256, 3.833, 23.493], [2.256, 9.43, 18.147], [5.76, 7.832, 21.901], [8.234, 5.692, 14.135], [9.646, 2.475, 14.863], [7.528, 1.672, 19.978], [7.69, 1.483, 16.805], [9.243, 9.818, 18.194], [8.601, 1.812, 12.042], [8.773, 0.23, 14.419], [5.0, 1.116, 12.457], [7.468, 5.749, 17.952], [10.482, 6.821, 14.733], [3.467, 8.872, 14.886], [5.824, 2.85, 16.219], [0.025, 4.683, 16.628], [4.906, 9.414, 12.652], [9.104, 3.658, 13.208], [2.238, 3.49, 15.762]]}, "structure_after_r2SCAN": {"cell_angstrom": [10.5, 10.5, 29.0], "elements": "O O O O O O Si O O O O Si O Si O O O O O O Si Si O O O Si O O Si Si O O Si O O O Si Si O O O Si O Si O Si O O O O O Si Si Si O O Si Si O Si O Si O Si O O O Si O O O Si O O O Hf O O O Hf Hf Hf O O O Hf Hf O O O O O O O O O O O Hf O O Hf O Hf O Hf O O Hf Hf O O Hf O O Hf Hf Hf O O O O O Hf Hf Hf O O O O O O Hf O O O Hf Hf O O Hf Hf O O O O O O O O Tl Y Y Tl Tl Y O O Y Tl", "tags": "1000110101101101010001000110101111010011010010111001100011011011001000101211222212112122121222211111122121122121211221122221211112122112111222121111111111111111", "positions_angstrom": [[10.251, 4.997, 12.607], [0.661, 9.747, 8.053], [6.392, 0.08, 5.788], [7.056, 6.276, 7.678], [0.858, 2.868, 11.923], [6.491, 4.566, 9.514], [3.548, 4.322, 8.3], [1.435, 0.35, 12.58], [1.014, 5.761, 5.43], [1.816, 9.186, 10.548], [6.083, 6.993, 12.908], [2.032, 4.522, 5.729], [3.959, 7.051, 11.423], [7.06, 9.23, 9.746], [0.21, 8.219, 5.935], [8.53, 2.048, 9.321], [8.786, 9.761, 6.778], [3.508, 5.421, 9.46], [6.623, 9.384, 8.202], [3.448, 2.837, 8.947], [7.683, 5.137, 8.609], [5.221, 7.932, 11.881], [4.848, 4.446, 7.33], [6.923, 8.059, 5.853], [3.56, 4.6, 5.077], [10.33, 5.974, 9.375], [4.783, 4.528, 11.554], [0.083, 6.417, 7.841], [1.571, 10.237, 9.338], [8.781, 2.547, 7.802], [6.07, 8.239, 10.516], [2.295, 5.1, 11.868], [1.262, 9.295, 12.118], [1.854, 8.315, 13.205], [0.452, 0.403, 5.675], [3.245, 1.792, 11.484], [10.4, 6.648, 6.231], [6.131, 1.59, 6.355], [0.578, 4.669, 9.966], [8.453, 7.192, 12.034], [1.228, 3.154, 5.28], [0.846, 4.449, 11.59], [7.602, 1.926, 6.915], [0.953, 1.858, 6.241], [0.126, 7.188, 10.388], [5.069, 4.354, 5.724], [8.743, 5.757, 9.623], [6.972, 0.191, 10.522], [6.348, 2.513, 10.933], [2.431, 1.623, 6.85], [10.278, 2.245, 7.295], [1.677, 1.548, 11.499], [7.762, 1.644, 10.677], [3.51, 1.493, 8.043], [5.62, 2.829, 5.404], [5.017, 1.381, 7.509], [7.512, 6.221, 12.913], [6.228, 4.134, 11.038], [8.871, 6.285, 5.745], [3.605, 5.538, 11.074], [0.986, 1.072, 10.064], [7.275, 6.494, 6.086], [7.318, 4.746, 12.075], [9.421, 8.019, 11.076], [2.263, 4.556, 7.341], [8.531, 4.134, 7.67], [8.582, 8.729, 9.871], [10.399, 9.663, 6.607], [6.222, 5.468, 5.331], [3.064, 0.186, 8.852], [10.128, 9.138, 11.983], [7.186, 9.444, 6.667], [2.447, 0.408, 17.819], [4.154, 9.227, 23.452], [10.221, 0.899, 17.659], [9.35, 7.135, 19.304], [9.39, 1.581, 21.45], [7.65, 6.787, 23.406], [7.656, 9.23, 23.454], [5.901, 2.828, 23.034], [5.742, 1.775, 19.337], [7.653, 0.17, 21.929], [5.688, 5.847, 17.689], [5.484, 0.633, 17.689], [4.152, 1.534, 23.401], [0.751, -0.878, 18.186], [4.156, 5.415, 21.928], [9.403, -0.949, 21.64], [5.782, 1.439, 13.923], [4.151, 3.978, 23.46], [6.282, 3.23, 18.168], [2.396, 1.574, 21.449], [0.656, 3.974, 23.464], [9.398, 6.828, 21.448], [5.905, -0.948, 21.637], [0.648, 8.192, 19.581], [9.068, 3.252, 18.215], [7.65, 5.743, 19.683], [2.398, 1.833, 19.284], [4.101, 2.944, 19.485], [2.38, 5.637, 17.787], [5.906, 8.08, 23.026], [5.899, 1.578, 21.446], [4.138, 4.386, 17.95], [7.651, 3.979, 23.464], [9.623, 1.777, 19.4], [4.124, 0.386, 19.812], [0.646, 1.532, 23.404], [9.4, 2.829, 23.038], [5.899, 7.05, 19.286], [5.905, 4.299, 21.644], [4.134, 8.191, 19.574], [7.653, 5.418, 21.934], [4.143, 5.682, 19.787], [5.871, 8.617, 17.694], [2.407, 8.077, 23.027], [0.657, 5.412, 21.932], [7.525, -0.739, 17.954], [2.31, 3.163, 17.759], [2.412, 6.824, 21.442], [7.646, 1.536, 23.407], [4.16, 6.785, 23.4], [9.405, 4.302, 21.652], [2.398, 6.973, 19.307], [4.153, 0.166, 21.926], [0.641, 4.417, 18.061], [0.646, 5.686, 19.789], [7.616, 8.287, 19.49], [0.693, 0.371, 19.841], [0.662, 6.783, 23.398], [7.806, 3.317, 15.644], [2.405, 4.296, 21.642], [9.404, 8.081, 23.032], [0.698, 2.98, 19.628], [9.585, 5.945, 17.698], [0.654, 9.224, 23.457], [9.348, 2.124, 16.269], [4.071, -0.9, 18.172], [4.474, 3.594, 16.183], [2.401, -0.952, 21.638], [0.652, 0.164, 21.931], [2.402, 2.828, 23.034], [2.379, 8.415, 17.717], [5.906, 6.827, 21.442], [8.126, 5.729, 14.283], [9.739, 1.728, 14.433], [7.678, 0.68, 19.537], [7.839, 0.614, 16.463], [9.378, 8.836, 17.756], [8.567, 1.863, 11.997], [8.332, -0.175, 13.83], [5.038, 0.918, 12.107], [7.645, 4.818, 17.414], [10.614, 6.506, 14.804], [3.416, 9.025, 14.693], [5.986, 2.061, 15.927], [0.16, 3.763, 16.159], [4.78, 9.306, 12.552], [8.898, 3.506, 13.497], [2.345, 2.529, 15.293]]}, "run_times": ["melt and quench of 2 cells with the learned potential PET-MAD, 64 runs (160 atoms): 2,143 to 5,660 s each on 4 vCPUs (AMD EPYC, Intel Xeon).", "r²SCAN relaxation, 124 runs (160 atoms): 97 to 1,588 s each on 16 vCPUs (AMD EPYC, Intel Xeon).", "HSE06 single point, 4 runs (160 atoms): 531 to 1,010 s each on 16 vCPUs (AMD EPYC, Intel Xeon)."]}